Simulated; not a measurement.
{"formula": "LaCo5", "space_group": "Imma", "property": "surface energy and work function", "of": {"face": "(0 1 1)", "terminations": ["half a plane of La, with 2 Co at 0.12 Å beneath it as cut", "half a plane of La, with Co at 1.17 Å beneath it as cut"]}, "method": {"name": "r²SCAN on a slab", "program": "dft", "known_error": "In our r²SCAN tests on four faces of Fe and Ni, work functions were 0.25 to 1.0 eV too low, and Fe's mean surface energy matched measurement; other magnets' are untested."}, "notes": ["The slab was started in the crystal's magnetic order, and no other was tried at the face.", "The surface stress is rough: in our test on one face of a metal, it went from 0.8 to 1.9 N/m with the mesh and the thickness.", "The moments are sizes, for each element's outermost atoms, however deep those lie. Each is within a sphere whose radius is about 0.4 of its atom's shortest bond, so a change in that bond at the face changes the value by that alone.", "The cut leaves half of one plane on each side, and a face that ends in a whole plane can have very different values.", "The cut breaks 40.1 La–Co (2.84 to 3.31 Å), 22.6 Co–Co (2.38 to 2.61 Å) and 2.5 La–La (3.90 Å) bonds per nm², for the two new faces together.", "The slab's two sides differ, so its energy and stress are their means, and any pair of numbers is in the order of the terminations.", "The slab is bare and stoichiometric. A learned potential (PET-OMat) chose its cut and starting positions, from which r²SCAN relaxed it, with its middle held. A reconstruction may have been missed, and no other thickness was tried.", "The remaining notes are on the crystal's structure and ground state.", "r²SCAN puts the magnetic metals Cr, Fe and Co too low in energy beside many of their compounds, so one that has been made can seem unstable, most of all where that element is among its competing phases.", "r²SCAN can give a metal moments that are too large, or that the real one lacks, and can choose the wrong order."], "values": {"mean_surface_energy_J_per_m2": 1.58, "work_function_eV": [2.81, 3.16], "mean_tensile_surface_stress_averaged_over_directions_N_per_m": 1.9, "outer_atoms_move_out_from_slab_middle_A": [{"La": 0.05}, {"La": -0.14}], "moment_within_spheres_of_topmost_atoms_μB": [{"Co": 1.94}, {"Co": 1.97}], "their_moment_within_spheres_in_the_crystal_μB": [{"Co": 1.84}, {"Co": 1.79}]}, "structure": {"cell": {"a": 7.782, "b": 8.913, "c": 5.07}, "sites": [["La", "4e", 0, 0.25, 0.7221], ["Co", "4c", 0.25, 0.25, 0.25], ["Co", "8f", 0.2561, 0, 0], ["Co", "8h", 0, 0.0885, 0.2051]], "relaxed_in": "r²SCAN", "starting_structure": "a calculated one from the Materials Project", "slab": {"atoms": 72, "thickness_A": 13.2, "surface_cell": {"a": 6.44, "b": 12.87, "gamma": 74.4}}}, "ground_state": {"method": "r²SCAN", "program": "dft", "energy_above_hull_meV_per_atom": 65, "magnetic_order": "ferromagnetic"}, "notes_on_the_results": {"notes": ["Another cut of this face gives 1.56 J/m², as the mean of its two sides.", "Another cut of this face gives 1.6 J/m².", "The remaining notes are on the crystal's structure and ground state.", "The crystal's relaxation began in space group Imm2 with 12 atoms in the primitive cell, and ended within 0.03 Å of the higher symmetry of space group Imma."]}, "run_times": {"this_property": ["The learned potential PET-OMat, first guess at the structure, which DFT may not use (12 atoms): 8 s on 4 vCPUs (Intel Xeon).", "The learned potential PET-OMat, screening and relaxations of candidate slabs, 3 runs (at most 96 atoms): from 58 s (1 face) to 3.9 min (12 faces) on 16 vCPUs (AMD EPYC), summing to 6.0 min.", "r²SCAN relaxation in a fixed cell, 6 runs (spin-polarised, cell with vacuum): from 4.1 min (36 atoms, 36 k-points, 7 steps) to 24 min (48 atoms, 24 k-points, 20 steps) on 16 vCPUs (AMD EPYC), summing to 59 min.", "r²SCAN single point, 12 runs (spin-polarised): from 1.8 min (12 atoms, 1,215 k-points) to 14 min (72 atoms, 45 k-points, cell with vacuum) on 16 vCPUs (AMD EPYC), summing to 59 min.", "Together these used 33 vCPU-hours.", "These runs were for 6 cuts of its faces together."]}}